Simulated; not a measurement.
{"material": "amorphous Ge₁₃Se₈₇", "family": "selector and phase-change alloys", "design": {"base": "Se", "second": "Ge", "second_percent": 13, "third": null, "third_percent": 0, "fourth": null, "fourth_percent": 0}, "nominal_atomic_percent": {"Ge": 13.0, "Se": 87.0}, "method": "One cell of this glass, which learned potentials quenched from the melt and DFT then relaxed. One cell's values scatter about the glass's. The melts were cooled under a load, which was chosen to bring six trial glasses near their measured densities. So fast a quench leaves more disorder than a real glass has, and the composition may really crystallise or unmix. VASP then calculated the cells in r²SCAN+rVV10 at one k-point, without spin. A cell counts as relaxed if no force is over 0.15 eV/Å. A learned potential proposes how the ions follow a strain or a field, and directions in which it slides are pinned. That can leave one cell's modulus a fifth too high. The moduli are Voigt's averages, an upper bound. Neighbours are counted within 0.4 Å of the sum of their covalent radii but not across four-membered rings, and their means are over the atoms. The mean bond length averages each kind of bond's median. The formation energy is from the elements' crystals and molecules, whose runs had their own cutoff and k-meshes, with no correction. The electrons' responses are plain r²SCAN's. The spectrum is of independent electrons on a finer mesh, with the empty bands raised by HSE06's shift. Tauc's line is fitted where α is 100,000 to 400,000 per cm. The index is at 1550 nm, from that spectrum alone. The index leaves out the defects' absorption, below the Tauc gap or under 0.25 eV in r²SCAN. A nearly gapless cell's index can be a fifth from the others'.", "check_against_measurements": {"summary": "Against measurements on chalcogenide films and glasses, this method's mean error, and its root-mean-square error in a change, were: density 3% low and 4% (32 cases, and 1 with no value); Young's modulus 14% low and 20% (32 cases); index 7% high and 11% (18 cases); dielectric constant κ 4% high and 24% (8 cases, and 2 with no value); Tauc gap 22% low and 29% (27 cases). Over amorphous materials of all sorts, they were 1% high and 2% for 50 bond lengths, and 1% high and 13% for 53 coordination numbers. Between like materials the Tauc gap did no better than predicting no change. There were too few cases to judge dielectric constant κ. No formation energy or thermal conductivity was compared.", "properties": {"density": {"bar": "met", "least_change_taken_as_resolved": "10%"}, "Young's modulus": {"bar": "missed, with an error in a change of 20%, against a bar of 13% and 44% for predicting no change", "least_change_taken_as_resolved": "22%"}, "refractive index": {"bar": "missed, with an error in a change of 11%, against a bar of 3.5% and 22% for predicting no change", "least_change_taken_as_resolved": "13%"}, "mean bond length": {"bar": "missed, with an error in a change of 2.7% among films, against a bar of 2% and 22% for predicting no change", "least_change_taken_as_resolved": "4%"}, "mean coordination number": {"bar": "missed, with an error in a change of 13% (15% among films), against a bar of 10% and 69% for predicting no change", "least_change_taken_as_resolved": "17%"}}, "failed": {"Tauc gap, between like materials": "an error in a change of 29%, against a bar of 9% and 24% for predicting no change"}}, "atoms_in_the_cell": {"Ge": 13, "Se": 87}, "density_g_per_cm3": 4.256, "youngs_modulus_gpa": 13.679, "mean_coordination": 2.26, "mean_bond_length_angstrom": 2.372, "formation_energy_ev_per_atom": -0.031, "static_dielectric_constant": 7.969, "refractive_index": 2.555, "tauc_gap_ev": 1.724, "bulk_modulus_gpa": 10.375, "shear_modulus_gpa": 5.342, "electronic_dielectric_constant": 6.524, "hse06_gap_between_levels_at_gamma_ev": 1.809, "failures": [], "structure_from_the_learned_potential": {"cubic_cell_side_angstrom": 14.534, "positions_angstrom": {"Ge": [[11.664, 3.491, 2.674], [3.895, 9.631, 6.634], [7.458, 12.728, 7.853], [5.102, 11.399, 13.977], [10.472, 9.276, 8.394], [11.493, 4.178, 13.904], [4.153, 13.159, 7.639], [14.508, 11.274, 11.752], [10.315, 0.243, 11.745], [2.25, 13.594, 13.028], [5.367, 9.038, 3.976], [11.498, 12.452, 13.267], [6.03, 8.472, 13.735]], "Se": [[14.172, 6.219, 8.803], [7.31, 7.036, 0.622], [0.003, 7.676, 12.401], [8.706, 11.934, 4.735], [12.054, 1.727, 4.263], [13.732, 3.425, 14.162], [13.313, 9.405, 6.3], [8.492, 8.473, 2.093], [5.883, 12.906, 6.09], [2.603, 0.505, 0.351], [8.835, 13.768, 1.559], [0.596, 12.792, 10.013], [3.985, 9.393, 0.03], [8.19, 4.626, 2.926], [3.638, 2.843, 2.681], [10.454, 14.186, 9.436], [12.681, 10.215, 8.418], [11.508, 10.282, 5.085], [0.097, 2.551, 8.307], [4.812, 7.011, 2.867], [3.525, 10.519, 4.425], [6.782, 2.319, 0.673], [6.054, 8.701, 6.227], [5.402, 6.773, 12.155], [11.357, 1.73, 8.852], [12.206, 10.683, 11.852], [10.196, 7.485, 12.884], [7.383, 6.053, 11.11], [14.331, 1.086, 4.078], [3.298, 7.296, 9.158], [6.896, 6.57, 8.851], [4.792, 0.177, 9.313], [3.075, 0.754, 5.045], [2.138, 13.805, 6.535], [4.808, 5.573, 8.571], [2.284, 4.938, 12.068], [0.604, 12.105, 13.866], [2.839, 2.742, 12.497], [6.74, 2.479, 5.572], [5.456, 12.857, 1.317], [7.118, 10.7, 9.112], [10.4, 5.276, 3.66], [3.324, 6.109, 4.514], [13.765, 7.04, 3.74], [2.49, 2.345, 8.394], [0.119, 10.224, 2.64], [11.177, 13.71, 1.914], [12.45, 0.033, 12.77], [4.186, 12.56, 12.124], [0.847, 7.261, 0.012], [14.122, 4.117, 9.918], [6.94, 10.148, 2.536], [11.721, 7.113, 11.03], [13.651, 4.519, 1.714], [9.842, 3.927, 6.57], [14.43, 13.762, 2.69], [9.075, 2.24, 12.135], [1.215, 9.306, 11.229], [6.78, 4.703, 4.73], [10.349, 6.982, 9.155], [7.195, 0.103, 9.25], [10.341, 2.744, 0.858], [12.642, 5.796, 7.099], [5.209, 2.616, 11.87], [1.292, 0.213, 11.173], [9.047, 2.056, 5.427], [14.023, 11.892, 4.219], [11.684, 11.642, 0.95], [5.985, 1.023, 13.304], [9.214, 12.985, 12.818], [3.723, 11.004, 8.564], [11.552, 6.529, 14.508], [14.059, 5.301, 5.272], [2.267, 7.956, 7.148], [3.228, 2.909, 6.328], [2.244, 4.652, 3.016], [9.564, 12.783, 6.756], [2.898, 6.203, 13.97], [3.188, 13.263, 1.789], [5.146, 3.847, 1.018], [7.989, 13.971, 3.715], [9.298, 10.656, 9.971], [1.21, 8.502, 3.767], [7.128, 10.468, 13.118], [10.668, 3.932, 11.71], [9.781, 8.971, 6.12], [9.512, 3.212, 8.76]]}}, "structure_relaxed_by_dft": {"cubic_cell_side_angstrom": 14.501, "positions_angstrom": {"Ge": [[11.668, 3.43, 2.644], [3.855, 9.661, 6.675], [7.459, 12.737, 7.855], [5.042, 11.328, 13.889], [10.521, 9.279, 8.376], [11.468, 4.148, 13.867], [4.16, 13.195, 7.69], [14.401, 11.249, 11.747], [10.26, 0.183, 11.742], [2.211, 13.576, 12.953], [5.336, 9.115, 3.97], [11.415, 12.36, 13.317], [5.958, 8.405, 13.678]], "Se": [[14.145, 6.197, 8.701], [7.29, 6.988, 0.564], [0.091, 7.624, 12.232], [8.662, 11.86, 4.754], [12.093, 1.718, 4.28], [13.699, 3.332, 14.059], [13.458, 9.546, 6.314], [8.443, 8.379, 2.125], [5.861, 12.938, 6.109], [2.615, 0.535, 0.301], [8.726, 13.733, 1.542], [0.469, 12.762, 9.976], [3.932, 9.338, 0.043], [8.256, 4.622, 2.93], [3.426, 2.955, 2.564], [10.477, 13.987, 9.462], [12.741, 10.19, 8.48], [11.638, 10.371, 5.112], [0.17, 2.539, 8.109], [4.857, 7.068, 2.859], [3.476, 10.566, 4.478], [6.608, 2.1, 0.941], [5.986, 8.676, 6.215], [5.316, 6.646, 12.172], [11.566, 1.533, 9.01], [12.145, 10.517, 11.975], [10.033, 7.331, 12.922], [7.326, 6.045, 11.098], [14.356, 1.092, 3.97], [3.25, 7.286, 9.194], [6.817, 6.598, 8.84], [4.814, 0.261, 9.355], [3.106, 0.707, 4.99], [2.141, 13.841, 6.565], [4.749, 5.565, 8.547], [2.275, 4.929, 12.026], [0.58, 12.092, 13.839], [2.777, 2.726, 12.437], [6.743, 2.577, 5.634], [5.424, 12.767, 1.268], [7.176, 10.692, 9.098], [10.47, 5.229, 3.684], [3.442, 6.106, 4.525], [13.651, 7.081, 3.603], [2.567, 2.441, 8.257], [0.225, 10.259, 2.5], [11.05, 13.734, 1.93], [12.386, 14.471, 12.783], [4.133, 12.51, 12.047], [0.792, 7.255, 14.423], [14.02, 4.062, 9.727], [6.966, 10.129, 2.495], [11.582, 7.104, 11.05], [13.668, 4.407, 1.659], [10.077, 3.699, 6.532], [14.411, 13.754, 2.544], [9.026, 2.202, 12.086], [1.254, 9.365, 11.171], [6.925, 4.822, 4.789], [10.289, 6.975, 9.124], [7.224, 0.117, 9.305], [10.27, 2.729, 0.856], [12.555, 6.002, 7.01], [5.21, 2.706, 12.035], [1.209, 0.212, 11.101], [8.988, 1.941, 5.401], [14.112, 11.93, 4.129], [11.605, 11.633, 1.061], [5.899, 0.988, 13.344], [9.131, 12.912, 12.839], [3.761, 11.027, 8.63], [11.529, 6.501, 14.491], [13.897, 5.362, 5.155], [2.213, 7.985, 7.203], [3.251, 2.934, 6.143], [2.168, 4.861, 3.006], [9.545, 12.819, 6.725], [2.84, 6.096, 14.015], [3.156, 13.21, 1.722], [5.2, 3.865, 1.156], [7.811, 13.827, 3.709], [9.354, 10.667, 9.968], [1.145, 8.518, 3.711], [7.052, 10.375, 12.997], [10.578, 3.938, 11.687], [9.915, 8.968, 6.087], [9.778, 3.04, 8.735]]}}, "run_times": ["melt and quench on a learned NEP in LAMMPS, and an anneal on PET-MAD-S 1.6, 6 runs (100 atoms): 1,017 to 1,176 s each on 4 vCPUs (AMD EPYC).", "r²SCAN+rVV10 relaxation in VASP, 6 runs (100 atoms): 419 to 1,394 s each on 16 vCPUs (AMD EPYC, Intel Xeon).", "r²SCAN response to a field in VASP, 4 runs (100 atoms): 1,556 to 2,713 s each on 16 vCPUs (AMD EPYC, Intel Xeon).", "r²SCAN+rVV10 force constants in VASP, 4 runs (100 atoms): 527 to 713 s each on 16 vCPUs (AMD EPYC).", "r²SCAN+rVV10 elastic constants in VASP, 6 runs (100 atoms): 712 to 1,462 s each on 16 vCPUs (AMD EPYC, Intel Xeon).", "HSE06 levels in VASP, 4 runs (100 atoms): 146 to 240 s each on 16 vCPUs (AMD EPYC, Intel Xeon).", "r²SCAN optical spectrum in VASP, 4 runs (100 atoms): 519 to 1,021 s each on 16 vCPUs (AMD EPYC)."]}